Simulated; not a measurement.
{"formula": "CrTa2F12", "space_group": "P-1", "property": "relaxed structure and formation energy", "method": {"name": "r²SCAN+U+rVV10 (U = 1 eV on Cr)", "program": "dft", "known_error": "On oxides and halides with a U in our tests, it missed measured formation enthalpies by 0.03 eV per atom and volumes by 2% on average; but in 131 F-rich crystals, r²SCAN+rVV10, mostly without a U, made every volume smaller than the measured one, by 6% on average. Its competing phases and elements may have used any of our builds. Put on one zero, their energies agreed within 0.13 meV per atom in nine of ten, but about one magnetic run in fifty ended in another state."}, "notes": ["The values with spin–orbit coupling rest on a further run, with no atom moved and the spins started along c. All the others leave it out.", "The hull is built from a list of measured and predicted phases of these elements, in the same method. Most of those were relaxed by a learned potential and then loosely by DFT, which in a few left the potential's cell as it was.", "The energies of the metals with a U, and of O₂, F₂ and Cl₂, each have a shift that is fitted to measured formation enthalpies.", "In our tests on fluorides of Cr and Co, the method favoured the metal's higher valence by about 0.2 eV per metal atom, which bears on the energy above the hull.", "A label such as F1 counts that element's sites, in the structure's order.", "The formation energy is relative to Cr's fitted energy, bcc Ta and F₂'s fitted energy.", "Our list of phases has no other structure of this formula, so none was compared.", "In our tests on five chlorides and bromides, the gap in r²SCAN with a U was up to 1.5 eV too narrow. We have tested no fluoride, whose gap may be several eV too narrow.", "r²SCAN+U+rVV10 can choose the wrong magnetic order, or give one to a crystal that really has none."], "caution": "Some of these results are doubtful; see the notes after them.", "values": {"formation_energy_eV_per_atom": -3.335, "energy_above_hull_meV_per_atom": 0, "band_gap_eV": 1.91, "gap_is_direct": true, "least_direct_gap_eV": 1.91, "density_g_per_cm3": 5.24, "volume_Å3_per_atom": 13.56, "magnetic_order": "ferromagnetic", "kind_of_order_is_decided_in_this_method": false, "net_moment_μB_per_formula_unit": 4.0, "formation_energy_with_spin_orbit_eV_per_atom": -3.333, "band_gap_with_spin_orbit_eV": 1.88, "dimensions_of_bonding": 2, "is_polar": false, "nearest_neighbours_Å": {"Ta–F": 1.84, "Cr–F": 2.0}, "neighbours": {"Cr": "6 F (4 at 2.00 and 2 at 2.32 Å) [CrF₆ octahedron, uneven bonds, angles 85 to 95°]", "Ta": "6 F at 1.84 to 2.02 Å [TaF₆ octahedron, angles 83 to 97°]", "F1 and F4": "1 Cr at 2.00 Å and 1 Ta at 2.00 to 2.02 Å (Cr–F–Ta 140 to 141°)", "F2, F3 and F5": "1 Ta at 1.84 to 1.86 Å", "F6": "1 Ta at 1.92 Å and 1 Cr at 2.32 Å (Ta–F–Cr 144°)"}, "shortest_distances_of_other_pairs_Å": {"Cr–Ta": 3.77}, "lowest_mixture_of_other_formulas": [{"formula": "TaF5", "space_group": "C2/m", "share_of_atoms": 0.8, "formation_energy_eV_per_atom": -3.463, "structure_is_from": "the Materials Project"}, {"formula": "CrF3", "space_group": "R-3c", "share_of_atoms": 0.178, "formation_energy_eV_per_atom": -3.045, "structure_is_from": "the Materials Project"}, {"formula": "Cr", "share_of_atoms": 0.022}], "energy_above_that_mixture_meV_per_atom": -23}, "structure": {"cell": {"a": 4.976, "b": 5.408, "c": 8.774, "alpha": 75.84, "beta": 87.84, "gamma": 63.07}, "sites": [["Cr", "1a", 0, 0, 0], ["Ta", "2i", 0.2239, 0.5175, 0.7232], ["F", "2i", 0.1891, 0.2595, 0.9237], ["F", "2i", 0.191, 0.2542, 0.2793], ["F", "2i", 0.1922, 0.2688, 0.6215], ["F", "2i", 0.2532, 0.7405, 0.8675], ["F", "2i", 0.2884, 0.746, 0.5475], ["F", "2i", 0.3514, 0.7116, 0.2144]], "relaxed_in": "r²SCAN+U+rVV10 (U = 1 eV on Cr)", "before_relaxation": {"source": "a guess, made by putting other elements into another crystal's structure, and relaxing or resizing it with learned potentials", "space_group": "P-1", "cell": {"a": 5.307, "b": 5.506, "c": 9.219, "alpha": 76.81, "beta": 89.43, "gamma": 62.13}, "sites": [["Cr", "1a", 0, 0, 0], ["Ta", "2i", 0.2089, 0.5122, 0.7331], ["F", "2i", 0.1746, 0.2476, 0.916], ["F", "2i", 0.1902, 0.2773, 0.2704], ["F", "2i", 0.2028, 0.2768, 0.6194], ["F", "2i", 0.2181, 0.7409, 0.8726], ["F", "2i", 0.2572, 0.7582, 0.576], ["F", "2i", 0.3893, 0.7161, 0.1988]]}}, "notes_on_the_results": {"notes": ["DFT reaches this structure both by itself and after a learned potential has taken the relaxation's first steps. No distortion of lower symmetry was looked for, except any that an order of spins or orbitals brings, so the crystal may be unstable against one.", "The lowest orders that were compared lie within 1 meV per magnetic atom of each other, so in this method the crystal would order only below about 10 K, if at all, unless other pairs of spins couple more strongly.", "Through its 6 F, Cr shares corners with 6 Ta. Through its 6 F, Ta shares corners with 3 Cr.", "The strongest bonds, judged by their lengths, form layers, and the shortest contact between those is F–F at 2.80 Å.", "The lowest calculated mixture of competing phases rests on the fitted energy of Cr, with which that metal's compounds are usually off by 0.1 eV for each of its atoms, and seldom by over 0.3. Alloys and other metal-rich compounds of Cr are left out in r²SCAN+U+rVV10, and one of them might lower the mixture.", "The magnetic order is undecided, since the lowest states are too close to rank with confidence.", "Occupations of the d shells' natural orbitals, out of 1 for each spin, with U = 1 eV on Cr: Cr, majority 0.99, 0.98 × 2, 0.96, 0.16 and minority 0.12, 0.07, 0.04, 0.03 × 2.", "The electrons with a U may settle in several states, and this is the lowest that a search found in this cell.", "The band gap is direct, at a point near k = (0.46, 0.25, −0.04). Both edges of the gap belong to the majority spin. The valence bands are as high at the zone-boundary point k = (0.5, 0, 0), to within 0.01 eV. The conduction bands are as low at a point near k = (0.38, 0.24, −0.08), to within 0.01 eV. Here k is in the reciprocal axes of the conventional cell."]}, "run_times": {"relaxation_and_ground_state": ["The learned potential PET-OMat, first guess at the structure, which DFT may not use (15 atoms): 9 s on 4 vCPUs (AMD EPYC).", "r²SCAN+U+rVV10 single point, 23 runs (spin-polarised): from 6 s (15 atoms, 48 k-points) to 31 s (30 atoms, 72 k-points, light settings) on 16 vCPUs (AMD EPYC), summing to 5.4 min.", "r²SCAN+U+rVV10 single point, 2 runs (15 atoms, 30 k-points, spin-polarised, light settings): 13 to 14 s each on 4 vCPUs (AMD EPYC).", "r²SCAN+U+rVV10 search for the lowest filling of the orbitals, 3 runs (15 atoms, spin-polarised, light settings): from 21 s (18 k-points) to 33 s (12 k-points) on 4 vCPUs (AMD EPYC), summing to 75 s.", "r²SCAN+U+rVV10 relaxation, 9 runs (spin-polarised): from 7 s (15 atoms, 32 k-points, 2 steps) to 78 s (30 atoms, 108 k-points, 2 steps) on 16 vCPUs, summing to 4.4 min.", "r²SCAN+U+rVV10 single point with band energies, 3 runs (15 atoms, spin-polarised): from 9 s (32 k-points, bands at 19 k-points) to 31 s (216 k-points, bands at 179 k-points) on 16 vCPUs (AMD EPYC), summing to 67 s.", "r²SCAN+U+rVV10+SOC single point with band energies (15 atoms, 32 k-points, bands at 19 k-points): 52 s on 16 vCPUs (AMD EPYC).", "Together these used 3.3 vCPU-hours."]}}